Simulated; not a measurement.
{"formula": "SnB4O7", "space_group": "Pmn2_1", "property": "point defect", "of": {"defect": "Be on B's site", "site": ["B", "4b", 0.2489, 0.8238, 0.9143]}, "method": {"name": "HSE06 supercell at one k-point, with the atoms held where r²SCAN left them after a search in PBEsol, and corrected for its size", "program": "VASP 6.6.1, with our DFT code for the band gap and the permittivities, and pydefect 0.10.1 for the correction", "known_error": "Only two deep acceptors' levels were checked, which were 0.06 and 0.13 eV deeper than measured; it binds localised holes less deeply than our study in r²SCAN, by up to 2 eV in the widest gaps."}, "notes": ["Only the nearest neighbours are listed, so longer bonds may be left out.", "The remaining notes are on the crystal's structure and ground state.", "The measured crystal that matches it was made under high pressure, and may be only metastable at normal pressure.", "The gap in r²SCAN is typically 20 to 30% too narrow, by our tests."], "caution": "Some of these results are doubtful; see the notes after them.", "structure": {"cell": {"a": 10.872, "b": 4.451, "c": 4.237}, "sites": [["Sn", "2a", 0, 0.1705, 0], ["B", "4b", 0.1227, 0.6721, 0.445], ["B", "4b", 0.2489, 0.8238, 0.9143], ["O", "2a", 0, 0.768, 0.3361], ["O", "4b", 0.1382, 0.7273, 0.7744], ["O", "4b", 0.143, 0.3591, 0.3645], ["O", "4b", 0.2189, 0.8713, 0.2684]], "relaxed_in": "r²SCAN", "starting_structure": "a measured one from the Crystallography Open Database"}, "values": {"host_band_gap_eV": 4.79, "stable_charges": [0, -1], "further_charges_may_be_stable": true, "transition_levels": [{"charges": "0/-1", "above_valence_band_eV": null, "below_conduction_band_eV": null}]}, "ground_state": {"method": "r²SCAN", "program": "our DFT code", "energy_above_hull_meV_per_atom": 0, "magnetic_order": "none"}, "notes_on_the_results": {"notes": ["Charges from +1 to −1 were calculated, in a supercell of 120 atoms whose images lie 9.6 Å apart. There, at one mean-value k-point, away from Γ, VASP relaxed ten defect structures with PBEsol, and then, with r²SCAN, the best at each charge that the defect held. A relaxation stops, often at its first step in the second functional, once it is predicted to gain under 4 meV more in the first or 8 meV in the second, and that gain is counted. One that runs out of steps may have up to 50 meV left. The size correction (after Kumagai and Oba) uses a static permittivity of 13 to 27 by axis. Of two sites it is on the one that is lowest at a charge of −1, by 0.24 eV in PBEsol. Its other charges were started only there, and on another site its levels may differ.", "VASP then ran HSE06 on three of the defect's structures and on the perfect cell, with the atoms held. Those are the states that were stable in r²SCAN or might become so, and the hybrid hasn't tested any other charge. The valence-band top is the perfect cell's highest level, moved by r²SCAN's step from its k-point to the true top, and the gap of 4.8 eV is HSE06's by our DFT code. These values leave out spin–orbit coupling, which narrows the ground state's gap by 0.05 eV.", "As the Fermi level rises through the gap, the defect's charge goes from 0 to −1. (0/−1) isn't settled: at a charge of 0, the study in r²SCAN, with self-interaction taken out, traps its hole, and the hybrid binds it less than that study does, and by under 0.6 eV if at all, on a structure from that study. It isn't known whether the defect can turn positive.", "Counting from the valence-band top, the study from r²SCAN's energies, in the same gap, has (0/−1) at 1.01 eV. That study's energy at a charge of 0 isn't plain r²SCAN's, whose self-interaction tends to spread a carrier. The trapped hole's energy is taken from its orbital, as calculated in the same structure without that carrier.", "At a charge of −1, it has 4 O at 1.55 to 1.65 Å, where B had 4 O at 1.41 to 1.55 Å.", "With self-interaction taken out, the study in r²SCAN traps a hole 1.01 eV from the valence-band top, at a charge of 0. Methods can differ by half an eV or more on such a carrier, even on one structure.", "These further numbers aren't settled. A state at a charge of 0 isn't counted, since a carrier is bound less than in r²SCAN with its self-interaction taken out. If it is counted, then by HSE06's own states, at 0 and −1, (0/−1) lies 0.46 eV above the valence-band top.", "No starting structure put a second hole into the first one's distortion, so a state with two may lie lower than any here, which would deepen its level or add one.", "HSE06 often makes so wide a gap too narrow, by a few tenths of an eV or, in the widest, by over 2 eV, so levels may lie further from one edge or both than is given, and one just inside the true gap may be missed."]}, "run_times": {"this_property": ["Our DFT code, r²SCAN single point (24 atoms, 60 k-points): 15 s on 4 vCPUs (AMD EPYC).", "Our DFT code, HSE06 single point with band energies (24 atoms, 36 k-points, bands at 1 k-point): 51 s on 16 vCPUs (AMD EPYC).", "Our DFT code, r²SCAN single point with band energies (24 atoms, 147 k-points, bands at 4 k-points): 25 s on 4 vCPUs (AMD EPYC).", "Our DFT code, r²SCAN DFPT Γ-point phonons, permittivity and Born charges with their ground state (24 atoms, 60 k-points, further k-points of its own for the field's response): 56 s on 16 vCPUs (AMD EPYC).", "pydefect, finite-size charge corrections, 18 runs: 2 to 8 s each on 4 vCPUs (AMD EPYC), summing to 61 s.", "Its runs, timed or not, include those on the perfect crystal, and the semilocal search for the defect's structures."]}}